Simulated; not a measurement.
{"formula": "Cs3La2YTe6", "space_group": "C2/m", "property": "relaxed structure and formation energy", "method": {"name": "r²SCAN+rVV10", "program": "dft"}, "notes": ["A learned potential took the relaxation's first steps, and DFT finished it. No distortion of lower symmetry was looked for, except any that an order of spins or orbitals brings, so the crystal may be unstable against one.", "The values with spin–orbit coupling rest on a further run, with no atom moved. All the others leave it out.", "The hull is built from a list of measured and predicted phases of these elements, in the same method. Most of those were relaxed by a learned potential and then loosely by DFT, which in a few left the potential's cell as it was.", "In our tests the cohesive energies of 22 transition metals missed by 0.4 eV per atom on average, and a compound carries its elements' errors in proportion.", "A label such as Cs1 counts that element's sites, in the structure's order.", "The formation energy is relative to bcc Cs, double hcp La, hcp Y (ferromagnetic in r²SCAN+rVV10, unlike the real metal; the moments lower that metal by about 40 meV per Y atom) and trigonal Te.", "Our list of phases has no other structure of this formula, so none was compared.", "The gap in r²SCAN+rVV10 is typically 20 to 30% too narrow, by our tests.", "With spin–orbit coupling a gap in r²SCAN+rVV10 is usually too narrow, so it needn't be nearer the real one than the gap without."], "values": {"formation_energy_eV_per_atom": -1.726, "energy_above_hull_meV_per_atom": 5, "cohesive_energy_eV_per_atom": 4.24, "band_gap_eV": 1.79, "gap_is_direct": false, "least_direct_gap_eV": 2.16, "density_g_per_cm3": 5.1, "volume_Å3_per_atom": 41.54, "magnetic_order": "none", "formation_energy_with_spin_orbit_eV_per_atom": -1.72, "band_gap_with_spin_orbit_eV": 1.53, "least_direct_gap_with_spin_orbit_eV": 2.05, "dimensions_of_bonding": 3, "is_polar": false, "nearest_neighbours_Å": {"Y–Te": 3.12, "La–Te": 3.24, "Cs–Te": 3.78}, "neighbours": {"Cs1": "6 Te (4 at 3.78 and 2 at 3.86 Å) [CsTe₆ octahedron, angles 73 to 107°]", "Cs2": "6 Te (2 at 3.78, 2 at 3.80 and 2 at 3.84 Å) [CsTe₆ octahedron, angles 73 to 106°]", "La": "6 Te at 3.24 Å [LaTe₆ octahedron, angles 84 to 94°]", "Y": "6 Te (4 at 3.12 and 2 at 3.13 Å) [YTe₆ octahedron]", "Te1": "1 Y at 3.13 Å, 2 La at 3.24 Å and 3 Cs (2 at 3.80 and 1 at 3.86 Å)", "Te2": "1 Y at 3.12 Å, 2 La at 3.24 Å and 3 Cs (2 at 3.78 and 1 at 3.84 Å)"}, "lowest_mixture_of_other_formulas": [{"formula": "CsLaTe2", "space_group": "R-3m", "share_of_atoms": 0.667, "formation_energy_eV_per_atom": -1.759, "structure_is_by_analogy": true}, {"formula": "CsYTe2", "space_group": "P6_3/mmc", "share_of_atoms": 0.333, "formation_energy_eV_per_atom": -1.673, "structure_is_by_analogy": true}], "energy_above_that_mixture_meV_per_atom": 5}, "structure": {"cell": {"a": 8.061, "b": 13.962, "c": 9.256, "beta": 106.89}, "sites": [["Cs", "2a", 0, 0, 0], ["Cs", "4g", 0, 0.3296, 0], ["La", "4h", 0, 0.1663, 0.5], ["Y", "2d", 0, 0.5, 0.5], ["Te", "4i", 0.2437, 0, 0.6974], ["Te", "8j", 0.2263, 0.3388, 0.6956]], "relaxed_in": "r²SCAN+rVV10", "before_relaxation": {"source": "a calculated one from the Alexandria database", "space_group": "C2/m", "cell": {"a": 8.139, "b": 14.094, "c": 9.331, "beta": 106.93}, "sites": [["Cs", "2a", 0, 0, 0], ["Cs", "4g", 0, 0.3309, 0], ["La", "4h", 0, 0.1664, 0.5], ["Y", "2d", 0, 0.5, 0.5], ["Te", "4i", 0.2422, 0, 0.6947], ["Te", "8j", 0.2259, 0.3385, 0.6935]]}}, "notes_on_the_results": {"notes": ["Through its 6 Te, La shares edges with 3 La and 3 Y. Through its 6 Te, Y shares edges with 6 La. That count leaves out Cs.", "No moments survive from a start with parallel spins.", "The band gap is indirect, from Γ to the zone-boundary point k = (0, 1, 0). The least direct gap lies at a point near k = (0.5, 0.35, −0.46). Here k is in the reciprocal axes of the conventional cell."], "on_the_method": {"known_error": "On compounds with a large volume per atom in our tests, it missed measured formation enthalpies by 0.06 eV per atom and volumes by 1.7% on average. Its competing phases and elements may have used any of our builds. Put on one zero, their energies agreed within 0.13 meV per atom in nine of ten, but about one magnetic run in fifty ended in another state."}}, "run_times": {"relaxation_and_ground_state": ["The learned potential PET-MAD, first guess at the structure, which DFT may not use (12 atoms): 17 s on 4 vCPUs (AMD EPYC).", "r²SCAN+rVV10 single point, 2 runs (12 atoms): 28 s (16 k-points) and 53 s (3×3×3 k-mesh, spin-polarised) on 4 vCPUs (Intel Xeon).", "r²SCAN+rVV10 relaxation, 2 runs (12 atoms): 8 s (3×3×3 k-mesh, 5 steps) and 9 s (100 k-points, 2 steps) on 16 vCPUs (AMD EPYC).", "r²SCAN+rVV10 single point with band energies, 3 runs (12 atoms, 3×3×3 k-mesh): from 10 s (bands at 34 k-points) to 22 s (bands at 72 k-points) on 16 vCPUs, summing to 45 s.", "r²SCAN+rVV10+SOC single point with band energies, 2 runs (12 atoms, 16 k-points): 18 s (bands at 11 k-points) and 44 s (with a search for the band edges over many further k-points) on 16 vCPUs (Intel Xeon).", "Together these used 40 vCPU-minutes."]}}